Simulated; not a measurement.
{"formula": "Na3N", "space_group": "Pm-3m", "property": "relaxed structure and formation energy", "method": {"name": "r²SCAN+rVV10", "program": "dft"}, "notes": ["A learned potential took the relaxation's first steps, and DFT finished it. No distortion of lower symmetry was looked for, except any that an order of spins or orbitals brings, so the crystal may be unstable against one.", "The hull is built from a list of measured and predicted phases of these elements, in the same method. Most of those were relaxed by a learned potential and then loosely by DFT, which in a few left the potential's cell as it was.", "The formation energy is relative to bcc Na and N₂ molecules."], "caution": "Some of these results are doubtful; see the notes after them.", "values": {"formation_energy_eV_per_atom": 0.187, "energy_above_hull_meV_per_atom": 260, "cohesive_energy_eV_per_atom": 1.86, "band_gap_eV": 0.0, "states_at_fermi_level_per_eV_per_atom": 0.11, "unenhanced_sommerfeld_coefficient_mJ_per_K2_per_mol_of_atoms": 0.26, "density_g_per_cm3": 1.33, "volume_Å3_per_atom": 25.91, "magnetic_order": "none", "dimensions_of_bonding": 3, "is_polar": false, "nearest_neighbours_Å": {"Na–N": 2.35}, "neighbours": {"Na": "2 N at 2.35 Å (180° apart)", "N": "6 Na at 2.35 Å [NNa₆ octahedron]"}, "shortest_distances_of_other_pairs_Å": {"Na–Na": 3.32}, "lowest_mixture_of_other_formulas": [{"formula": "Na", "share_of_atoms": 0.625}, {"formula": "NaN2", "space_group": "P4/mmm", "share_of_atoms": 0.375, "formation_energy_eV_per_atom": -0.195, "structure_is_from": "OQMD"}], "energy_above_that_mixture_meV_per_atom": 260}, "measured": ["Measured at an unlisted temperature: a = 4.725 Å (Vajenine, Inorganic Chemistry, 2007; COD 4308277). The relaxed volume is 1.7% smaller.", "Measured: volume 26.37 Å³/atom (293 K, diffraction)."], "structure": {"cell": {"a": 4.698}, "sites": [["Na", "3c", 0, 0.5, 0.5], ["N", "1b", 0.5, 0.5, 0.5]], "relaxed_in": "r²SCAN+rVV10", "before_relaxation": {"source": "a measured one from the Crystallography Open Database", "space_group": "Pm-3m", "cell": {"a": 4.725}, "sites": [["Na", "3c", 0, 0.5, 0.5], ["N", "1b", 0.5, 0.5, 0.5]]}}, "notes_on_the_results": {"notes": ["The states at the Fermi level are averaged over about 0.1 eV. Its bands overlap so little that this average may be what gives it most of them, so they and the Sommerfeld coefficient are only rough.", "Another structure of this formula, one from the Materials Project in space group P6/mmm, lies 4 meV per atom above the crystal, which counts as a tie, and its volume is about 24% smaller.", "The relaxed crystal is itself among the listed phases, one from the Materials Project, and the Materials Project or the COD lists a sample in its space group.", "No moments survive from a start with parallel spins.", "It has no gap, as the valence and conduction bands overlap, by at least 0.13 eV.", "Its bands, in r²SCAN+rVV10, touch or overlap only slightly, and that functional can close a real gap."], "on_the_method": {"known_error": "On compounds with a large volume per atom in our tests, it missed measured formation enthalpies by 0.06 eV per atom and volumes by 1.7% on average. Its competing phases and elements may have used any of our builds. Put on one zero, their energies agreed within 0.13 meV per atom in nine of ten, but about one magnetic run in fifty ended in another state."}}, "run_times": {"relaxation_and_ground_state": ["r²SCAN+rVV10 single point, 3 runs (4 atoms): from 5 s (5×5×5 k-mesh, spin-polarised) to 6 s (500 k-points, light settings) on 4 vCPUs (AMD EPYC), summing to 17 s.", "r²SCAN+rVV10 relaxation (4 atoms, 500 k-points, 3 steps): 7 s on 4 vCPUs (AMD EPYC).", "r²SCAN+rVV10 relaxation (4 atoms, 2,048 k-points, 4 steps): 5 s on 16 vCPUs (AMD EPYC).", "r²SCAN+rVV10 single point with band energies, 3 runs (4 atoms, 500 k-points): from 6 s (bands at 6 k-points) to 10 s (bands at 288 k-points) on 4 vCPUs (AMD EPYC), summing to 23 s.", "Together these used 4.5 vCPU-minutes."]}}